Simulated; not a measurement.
{"formula": "La3Pd2Cu3", "space_group": "Cmcm", "property": "plasma frequency and Fermi velocity", "method": {"name": "r²SCAN", "program": "The DFT code and BoltzTraP2 26.3.1", "known_error": "In our tests on 28 metals, its plasma frequencies missed the measured ones by 13% in the median and were mostly too high, most of all in the magnets Fe and FeSn, at 1.7 and 2.6 times the measured."}, "notes": ["BoltzTraP2 interpolated the bands from 303 irreducible k-points. The sums over the Fermi surface are at 300 K, without spin–orbit coupling. The plasma frequency is Drude's, unscreened. All electrons are taken to have one mean free path λ, which isn't calculated. Correlations that make electrons heavier are left out."], "values": {"plasma_frequency_eV": 2.68, "rms_fermi_velocity_1e5_m_per_s": 3.11, "resistivity_times_mean_free_path_1e-16_ohm_m2": 23.6, "lowest_plasma_frequency_eV": 2.18, "highest_plasma_frequency_eV": 2.97, "resistivity_times_mean_free_path_along_best_axis_1e-16_ohm_m2": 18.1, "resistivity_times_mean_free_path_along_worst_axis_1e-16_ohm_m2": 35.0}, "structure": {"cell": {"a": 4.214, "b": 10.772, "c": 15.954}, "sites": [["La", "4c", 0, 0.1098, 0.25], ["La", "8f", 0, 0.3777, 0.0898], ["Pd", "8f", 0, 0.3205, 0.6164], ["Cu", "4c", 0, 0.8229, 0.25], ["Cu", "8f", 0, 0.0856, 0.0491]], "relaxed_in": "r²SCAN", "starting_structure": "a calculated one from the Alexandria database"}, "ground_state": {"method": "r²SCAN", "program": "dft", "energy_above_hull_meV_per_atom": 29, "magnetic_order": "none"}, "notes_on_the_results": {"notes": ["The plasma frequency is 2.97 eV along a, 2.83 along c and 2.18 along b, with a root mean square of 2.68. On their own k-mesh, these sums have 0.64 states per eV and atom at the Fermi level.", "The resistivity times λ is 18.1 × 10⁻¹⁶ Ω m² along a, 23.0 along c and 35.0 along b, with a harmonic mean of 23.6."]}, "run_times": {"this_property": ["r²SCAN single point with band energies, 5 runs (16 atoms, 120 k-points): from 13 s (bands at 54 k-points) to 77 s (bands at 320 k-points) on 16 vCPUs (AMD EPYC), summing to 4.0 min.", "BoltzTraP2, band interpolation and Boltzmann transport, 3 runs (16 atoms): from 2 s (9 bands, 54 irreducible k-points) to 4 s (10 bands, 303 irreducible k-points) on 4 vCPUs, summing to 8 s.", "Together these used 64 vCPU-minutes."]}}